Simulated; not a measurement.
{"formula": "ZnS", "space_group": "P6_3mc", "property": "barrier to an ion's migration", "of": {"ion": "Zn", "charge": 2, "mechanism": "interstitial", "path": "the easiest"}, "method": {"name": "HSE06 in a supercell, on paths from nudged elastic bands in the learned potential PET-MAD", "program": "The DFT code, with UPET 0.3.1 and ASE 3.30 for the paths", "known_error": "In our tests on 21 barriers of charged defects in insulators, nearly all of them vacancies, HSE06 missed the measured one by 0.16 eV on average and was too low in 17, where r²SCAN missed by 0.13 eV."}, "notes": ["The barrier is the least energy, above the lowest form of one isolated interstitial, at which the hops that were found join into an endless path. The energy to make the interstitial, its binding to other defects, and zero-point motion are left out.", "The supercell has 108 atoms and repeats every 11.4 Å, with the crystal's lattice held. The interstitial is made by adding Zn²⁺, against a uniform background charge, so no polaron goes with it. The lattice is r²SCAN's, and HSE06's own could give another barrier. The potential has no notion of charge, so its own energies may be those of another charge.", "The potential's own figures, the hops' lengths and the size corrections come from structures that the learned potential PET-MAD relaxed and DFT didn't. The potential was trained on r²SCAN, and has no notion of charge.", "Each energy has its own size correction, for the strain between the defect and its periodic copies, which the potential finds in a cell of 324 atoms.", "HSE06 samples the supercell's whole zone with one special k-point.", "The search follows a limited number of forms and hops, and can miss a lower path.", "Fixed settings of the search for hops, unless a run says otherwise: BFGS relaxes the defect's forms to 0.015 eV/Å or for 150 steps, whichever comes first. Each hop is first relaxed halfway along, in up to 5 of the roomiest ways past the atoms in between. Only hops that may bear on a barrier, and a few more, get a band, by one of those ways. Another way gets one only if its middle lies below that band's top, so a lower way can be missed. A band starts with 5 to 9 images between its ends, and has springs of 1 eV/Å² and the improved tangent. FIRE moves it to 0.3 eV/Å or for 25 steps, and then, with its top image climbing and looser limits for the others, to 0.04 eV/Å or for 80 steps. A band that passes a resting place is split there. A top image that hasn't settled is then moved on its own, by BFGS. A hop is given up if its ends relax to other places, if over 0.12 eV/Å is left on its top image, or if an atom jumps over 2.2 Å between images. In a larger cell BFGS relaxes each form and saddle to 0.01 eV/Å or for 110 steps, with a saddle kept from moving along its band. Any band still running 120 minutes into the search is stopped, and so is any relaxation at 180 minutes.", "Fixed settings of DFT's correction of a hop: it takes up to 10 quasi-Newton steps, which start from the potential's force constants and move no atom over 0.2 Å. They end once the next is predicted to change the energy by under 0.02 eV, or 0.06 after the last that is allowed, and that change is added. A saddle whose first forces reach 0.15 eV/Å (rms) is also tested by a step off it, if any step is left. HSE06 takes its own such steps after the semilocal functional's, from that one's geometry and force constants wherever it has settled the cell.", "The remaining notes are on the crystal's structure and ground state.", "The gap in r²SCAN is typically 20 to 30% too narrow, by our tests."], "values": {"barrier_eV": 0.68, "path_crosses_the_crystal": "in the ab plane", "hops_calculated_in_DFT": [{"between": "form B and form D", "atoms_move_by_Å": [2.68, 1.82], "saddle_above_the_lowest_form_eV": 0.68}, {"between": "form C and form D", "length_Å": 2.19, "direction": "along ⟨1 −1 0⟩", "saddle_above_the_lowest_form_eV": 0.68}], "energy_above_the_lowest_form_eV": {"form B": 0.0, "form A": 0.01, "form D": 0.6}, "neighbours_of_the_ion_that_moves_farthest": {"at_the_limiting_saddle": "2 S at 2.19 to 2.26 Å, 1 more S at 2.67 Å and 3 Zn at 2.72 to 2.86 Å", "nearest_other_atom_there": "S at 2.91 Å", "nearest_S_there_had_they_not_moved": "1.98 to 2.14 Å"}, "size_correction_in_the_barrier_eV": 0.06, "by_the_learned_potential_alone": {"barrier_eV": 0.65, "energies_along_the_limiting_hop_without_size_correction_eV": [0.0, 0.21, 0.43, 0.62, 0.52, 0.49, 0.51], "limiting_hop_bows_by_Å": 0.9}}, "structure": {"cell": {"a": 3.81, "c": 18.689}, "sites": [["Zn", "2a", 0, 0, 0], ["Zn", "2b", "1/3", "2/3", 0.1668], ["Zn", "2b", "1/3", "2/3", 0.8332], ["S", "2a", 0, 0, 0.1251], ["S", "2b", "1/3", "2/3", 0.2916], ["S", "2b", "1/3", "2/3", 0.9581]], "relaxed_in": "r²SCAN", "starting_structure": "a calculated one from the Materials Project"}, "ground_state": {"method": "r²SCAN", "program": "dft", "energy_above_hull_meV_per_atom": 0, "magnetic_order": "none"}, "notes_on_the_results": {"notes": ["As the potential relaxes it, without DFT, the interstitial can rest in several forms. Form A is at (0.33, 0.67, 0.42), with 4 S at 2.33 Å and 6 Zn at 2.87 Å. Form B, which is as low, is at (0.00, 0.00, 0.25), with 4 S at 2.33 Å and 6 Zn at 2.87 Å. Form C, which is 0.41 eV higher, is at (0.67, 0.33, 0.07), with 3 S at 2.42 Å and 6 Zn at 2.69 to 3.00 Å. Form D, which is 0.54 eV higher, is at (0.33, 0.67, 0.07), with 4 S at 2.22 to 2.39 Å and 3 Zn at 2.36 to 2.75 Å.", "For the lowest interstitial and the other forms, DFT's energy is that of a structure which the potential relaxed and DFT didn't, since DFT's forces on it were already small.", "For comparison, r²SCAN by the DFT code puts the limiting saddle 0.65 eV above the same form of the interstitial, with the same correction for the cell's size, where HSE06 has 0.68. r²SCAN's forces were already small for the interstitial and the saddle, which it left as the potential had relaxed them.", "On the interstitial as the potential had relaxed it, HSE06 found forces of 0.04 eV/Å (rms), for which the change from relaxing, under 0.02 eV, was only estimated. On the saddle as the potential had relaxed it, HSE06 found forces of 0.05 eV/Å (rms), and took 1 step, which moved atoms by up to 0.08 Å.", "Of 40 candidate hops, the potential has a finished band for 30. With no correction for the cell's size, it has the limiting hop's top at 0.62 eV. The lowest hops that this calculation left to the potential are one from form A to form A, of 3.81 Å along a, with its top at 0.74 eV; one from form A to form C, of 2.87 Å along c, at 0.75 eV; one from form B to form B, of 3.81 Å along a, at 0.75 eV. Those with no finished band include one from form C to form D, in which 2 atoms move, by 4.22 and 2.85 Å, whose roughly relaxed middle lies at 0.88 eV.", "HSE06's barrier was sought only for the easiest path. In the semilocal functional, the easiest path takes 0.60 eV, and joining hops into one network in all three directions takes 0.76 eV, by a calculation that rests partly on structures which only the potential relaxed.", "In the supercell the potential has 0.63 eV for the saddle that limits its own easiest path, and on the same structures, with no atom moved, a second potential, PET-OMat, has 0.53 eV."]}, "run_times": {"this_property": ["HSE06 single point (12 atoms, 25 k-points): 11 s on 16 vCPUs (AMD EPYC).", "HSE06 single point, 7 runs (109 atoms, 1 k-point, charged cell): 89 s to 1.9 min each on 32 vCPUs (AMD EPYC), summing to 12 min.", "r²SCAN single point (12 atoms, 25 k-points): 7 s on 4 vCPUs (AMD EPYC).", "r²SCAN single point, 5 runs (109 atoms, 1 k-point, charged cell): 15 to 18 s each on 16 vCPUs (AMD EPYC), summing to 81 s.", "The learned potential PET-MAD, relaxations and nudged elastic bands for an interstitial's hops, then single points of the smaller cell in PET-OMat (109 atoms, at least 30 paths, minima and saddles relaxed again with 325 atoms): 1.7 h on 16 vCPUs (Intel Xeon).", "The learned potential PET-MAD, finite-difference Hessian to precondition DFT's steps, 5 runs (109 atoms): 87 s to 1.9 min each on 4 vCPUs (Intel Xeon), summing to 8.4 min.", "Together these used 34 vCPU-hours."]}}